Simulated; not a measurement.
{"molecule": "MoH", "what": "The cross section and rate for the ionisation of molybdenum monohydride by electrons, with its polarisability, in the gas", "formula": "HMo", "about": "Each species is calculated as one molecule in vacuum, in its lowest form found. Molecules are chosen to fill series, and some have never been made.", "series": ["The ions of MH, in the gas", "The ions of MoX, in the gas", "The ions of MoOₙH, in the gas", "The ions of Mo(NtBu)ₙH, in the gas", "The ions of MoCpₙH, in the gas", "The ions of Mo(EtCp)ₙH, in the gas", "The ions of Mo(iPrCp)ₙH, in the gas", "The ions of MoHₙ, in the gas", "The ions of MoHFₙ, in the gas", "The ions of MoHClₙ, in the gas", "The ions of MoH(CO)ₙ, in the gas"], "method": {"structure": "The lowest form found of the neutral, a sextet, from starts that the learned potential OrbMol-v2 proposed. It was relaxed in ωB97X-D3(BJ), in PySCF.", "cross_section": "The binary-encounter-Bethe (BEB) model of Kim and Rudd (Phys. Rev. A 50, 3954), a formula with no fitted constant, on the binding and kinetic energies of Hartree–Fock orbitals from PySCF 2.15.1. Those are in def2-TZVP. The level with the largest share (98%) of the orbital that ωB97X-D3(BJ)'s ion lacks is moved to ωB97M-V's vertical ionisation energy, as is any that lies above that, and the others keep Hartree–Fock's energies, which are often too deep. The rates depend strongly on those levels, so they're rougher than the peak. It's the total over all the ions that a collision gives, but leaves out excitation followed by autoionisation. Orbitals of like energies are listed together. Atoms beyond Ne have that basis uncontracted, and SBKJC core potentials, after Huo and Kim (Chem. Phys. Lett. 319, 576). Ionisation from those cores is left out.", "on_G₀W₀'s_levels": "The same sum, on ωB97X-D3(BJ)'s orbitals in that basis, with their binding energies from PySCF's G₀W₀ (density-fitted, by analytic continuation), and with no level moved. Each estimates a band of the photoelectron spectrum, without spin–orbit coupling, though beyond about 20 eV a real band often breaks up into satellites. Levels that DFT puts deeper than 40 eV only keep DFT's energies, and are marked so. A level's make-up is Löwdin's, in the free atoms' orbitals. Each spin has levels of its own, which only roughly stand for the ion's multiplets.", "dipole_and_polarisability": "ωB97M-V without its VV10 term, in PySCF, with all electrons in x2c-TZVPPall and diffuse functions. The polarisability is the electronic part alone, from the dipole in small static fields."}, "checks_against_measurements": ["On 1 measured peak cross section of a transition metal's compound, BEB on Hartree–Fock's levels is off by 0.30 Å² (2.0%), but that is too few to judge. BEB on G₀W₀'s levels is off by 9.7%.", "The rates, and the cross sections away from the peak, aren't checked.", "On 23 measured first photoelectron bands of transition metals' compounds (mostly closed shells), G₀W₀ is off by a mean of 0.25 eV (2.6%) and at most 0.7 eV, which passes the limit of 5% that was set beforehand. Their deeper levels aren't checked.", "On 16 measured polarisabilities (of hydrides, halides, three metallocenes and OsO4), ωB97M-V is off by a mean of 0.31 Å³ (3.6%), which passes the limit of 6% that was set beforehand, as do its trends. It had no case like this one, so this counts as unchecked."], "vertical_ionisation_energy_eV": {"ωB97M-V": 7.49, "PBE0-D3(BJ)": 7.72, "r²SCAN-D4": 7.92, "B2GP-PLYP-D3(BJ)": 7.57, "CCSD(T)": 7.65}, "Hartree–Fock_orbitals_[binding_eV,kinetic_eV,electrons]": [[7.4, 18.5, 1, "moved to the ionisation energy"], [9.9, 51.5, 4], [10.7, 17.1, 1], [10.8, 30.3, 1], [44.3, 50.8, 3], [52.2, 49.1, 3], [76.5, 33.1, 1], [82.4, 32.1, 1]], "BEB_cross_section_Å²": {"8 eV": 0.0915, "10 eV": 0.474, "12 eV": 1.37, "15 eV": 2.69, "20 eV": 4.26, "30 eV": 5.85, "50 eV": 6.67, "70 eV": 6.65, "100 eV": 6.25, "200 eV": 4.8, "500 eV": 2.77, "1000 eV": 1.67}, "its_peak": {"eV": 58, "Å²": 6.71}, "BEB_rate_coefficient_for_Maxwellian_electrons_m³_per_s": {"kT = 2 eV": {"value": 6.9e-16, "with_the_methods'_highest_and_lowest_ionisation_energies": [5.8e-16, 6.9e-16]}, "kT = 3 eV": {"value": 3.9e-15, "with_the_methods'_highest_and_lowest_ionisation_energies": [3.5e-15, 3.9e-15]}, "kT = 5 eV": {"value": 1.8e-14, "with_the_methods'_highest_and_lowest_ionisation_energies": [1.7e-14, 1.8e-14]}, "kT = 10 eV": {"value": 6.7e-14, "with_the_methods'_highest_and_lowest_ionisation_energies": [6.4e-14, 6.7e-14]}}, "on_G₀W₀'s_levels": {"G₀W₀_levels_[binding_eV,kinetic_eV,electrons,make-up]": [[7.6, 22.5, 1, "62% Mo 5s, 31% Mo 4d"], [8.5, 50.7, 4, "99% Mo 4d"], [9.9, 19.2, 1, "67% H 1s"], [10.5, 26.8, 1, "51% H 1s, 40% Mo 4d"], [41.6, 50.5, 3, "100% Mo 4p", "DFT's"], [45.2, 49.7, 3, "100% Mo 4p", "DFT's"], [69.1, 33.1, 1, "99% Mo 4s", "DFT's"], [71.9, 32.9, 1, "99% Mo 4s", "DFT's"]], "BEB_cross_section_Å²": {"8 eV": 0.0571, "10 eV": 0.815, "12 eV": 1.95, "15 eV": 3.43, "20 eV": 5.14, "30 eV": 6.83, "50 eV": 7.68, "70 eV": 7.63, "100 eV": 7.14, "200 eV": 5.45, "500 eV": 3.13, "1000 eV": 1.88}, "its_peak": {"eV": 57, "Å²": 7.72}, "BEB_rate_coefficient_for_Maxwellian_electrons_m³_per_s": {"kT = 2 eV": 9.4e-16, "kT = 3 eV": 5.1e-15, "kT = 5 eV": 2.2e-14, "kT = 10 eV": 8e-14}, "agreement": "Its first level, at 7.63 eV, is 2% above ωB97M-V's vertical ionisation energy. Its peak is 15% above that on Hartree–Fock's levels, and its rate at kT = 3 eV is 31% above theirs."}, "in_ωB97M-V": {"dipole_moment_D": 2.98, "mean_polarisability_Å³": 10.1}, "atoms_in_ωB97X-D3(BJ)_Å": "Mo 0.000 0.000 0.000; H -1.719 0.133 -0.021", "run_times": ["ωB97X-D3(BJ) relaxations of a neutral species, with its vibrations, and its single points in four functionals and with spin–orbit coupling, and its ions at that structure, its Hartree–Fock orbitals and its dipole in small fields, in PySCF (2 atoms): 98 s on 4 vCPUs (AMD EPYC).", "ωB97X-D3(BJ) single points of a neutral and its cation, with the neutral's Hartree–Fock orbitals and G0W0 levels, in PySCF (2 atoms): 13 s on 4 vCPUs (Intel Xeon)."]}